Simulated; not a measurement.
{"formula": "RbCu4S3", "space_group": "P4/mmm", "property": "orbital make-up of the electronic states", "method": {"name": "r²SCAN, with Löwdin's projections of the states", "program": "our DFT code", "known_error": "In our tests on 61 crystals, our DFT code and VASP agreed within 0.05 eV on a centre and 1 point on a share nine times in ten, but another choice of orbitals often changes a share by 10 to 60% of itself, and typically moves a centre by 0.1 eV, or by 0.3 for an early metal's d and 0.7 for a metal's p."}, "notes": ["Our DFT code projects the states on free atoms' orbitals, made orthogonal by Löwdin's method, and our own script averages over energy, so counts and shares are approximate.", "A shell's centre is the mean energy of the middle 80% of its filled states, over all its element's atoms, and its marks are the means around their 10% and 90% points. Its count includes its share of the bonds, so a formally empty shell has one too.", "Energies are from the Fermi level, and states are counted down to −12 eV, or −17 for Rb 4p and S 3p. A shell may have gaps between its marks, so its centre is a mean and needn't be a level. Weight in a distant band can pull a mark far out, and the centre too.", "Densities of states are of both spins, and are converged to about 5%, except beside narrow peaks and in dips. Those at the Fermi level are averaged over about 0.1 eV, so beside a steep edge they take in its tail.", "The empty d shell of Rb isn't projected on, though those of Ca, Sr and Ba are. So the other atoms' figures take in part of that weight, and can read up to about a fifth higher than they would beside one of those three.", "The rest of the states lies in shells that aren't named, such as most elements' outer s, or in no orbital, as between the atoms. Most metals' empty p shells aren't projected on, so their neighbours' counts and shares take in part of that weight.", "These states are calculated without spin–orbit coupling, which would split Rb 4p."], "values": {"filled_shells": {"Rb 4p": {"electrons_per_atom": 6.0, "centre_eV": -11.51, "lower_mark_eV": -11.7, "upper_mark_eV": -11.3}, "Cu 3d": {"electrons_per_atom": 9.7, "centre_eV": -2.33, "lower_mark_eV": -4.2, "upper_mark_eV": -1.0}, "S 3p": {"electrons_per_atom": 5.0, "centre_eV": -4.06, "lower_mark_eV": -6.4, "upper_mark_eV": -0.6}}, "states_at_the_fermi_level_per_eV_per_atom": 0.46, "mean_states_per_eV_per_atom_in_ranges_from_the_fermi_level": {"−1.5 to 0 eV": 0.93, "−0.3 to 0 eV": 0.78, "0 to 0.3 eV": 0.32, "0 to 1.5 eV": 0.084}, "shares_at_the_fermi_level_percent": {"S 3p": 48, "Cu 3d": 48, "the rest": 5}, "states_at_the_fermi_level_per_eV_per_atom_of_its_element": {"Cu 3d": 0.44, "S 3p": 0.59}}, "structure": {"cell": {"a": 3.892, "c": 9.483}, "sites": [["Rb", "1a", 0, 0, 0], ["Cu", "4i", 0, 0.5, 0.3454], ["S", "1b", 0, 0, 0.5], ["S", "2h", 0.5, 0.5, 0.2169]], "relaxed_in": "r²SCAN", "starting_structure": "a calculated one from the Materials Project"}, "ground_state": {"method": "r²SCAN", "program": "our DFT code", "energy_above_hull_meV_per_atom": 10, "magnetic_order": "none"}, "notes_on_the_results": {"notes": ["Within 1.5 eV of the Fermi level the density of states, per eV and atom and averaged over about 0.1 eV, is highest (1.31) at −1.20 eV. Unaveraged, it is under 0.002, as in a gap or a very light band, from about +0.48 to +1.68 eV."]}, "run_times": {"this_property": ["Our DFT code, r²SCAN single point with density of states (8 atoms, 324 k-points, 2,023-point k-mesh for the density of states): 10 s on 16 vCPUs (AMD EPYC)."]}}